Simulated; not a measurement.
{"formula": "La2SiO5", "space_group": "P2_1/c", "property": "core-level binding energy in X-ray photoemission", "of": {"line": "Si 2p3/2"}, "method": {"name": "HSE06 without the valence electrons' spin–orbit coupling, with a core electron taken out of one atom in a supercell of 64 atoms, and the valence electrons relaxed (ΔSCF)", "program": "dft", "known_error": "In our tests without moments, this calculation in HSE06 missed 25 measured lines of B to Ti by 0.45 eV on average, mostly on the low side."}, "notes": ["The hole leaves the supercell charged. The DFT code adds 0.57 eV for its periodic images, with the electrons' permittivity of 3.5 to 3.7 that it gives in r²SCAN.", "Counted from the valence band's top, an energy tells as much of that top as of the atom's charge, and a spectrum that is counted from the Fermi level would lie higher.", "The energies are the calculation's own, with no measured line to set their scale. In the supercell, the DFT code's search for a lower state of the electrons was off. Satellites, vibrations and surfaces are left out.", "The remaining notes are on the crystal's structure and ground state.", "A crystal with this formula and space group has been made, but this one began from another, predicted structure, and needn't have the same arrangement of atoms.", "The gap in r²SCAN is typically 20 to 30% too narrow, by our tests."], "structure": {"cell": {"a": 4.28, "b": 10.501, "c": 10.494, "beta": 90.72}, "sites": [["La", "4e", 0.2398, 0.0626, 0.139], ["La", "4e", 0.2447, 0.7081, 0.0787], ["Si", "4e", 0.3325, 0.1359, 0.7004], ["O", "4e", 0.2322, 0.2476, 0.2987], ["O", "4e", 0.2336, 0.5137, 0.2216], ["O", "4e", 0.2471, 0.5973, 0.4821], ["O", "4e", 0.2617, 0.1863, 0.5557], ["O", "4e", 0.2928, 0.6339, 0.7675]], "relaxed_in": "r²SCAN", "starting_structure": "a calculated one from the Alexandria database"}, "values": {"binding_energy_from_the_valence_band_top_eV": 98.02, "counted_from": "the valence band's top"}, "ground_state": {"method": "r²SCAN", "program": "dft", "energy_above_hull_meV_per_atom": 66, "magnetic_order": "none"}, "notes_on_the_results": {"notes": ["The same calculation in plain r²SCAN gives 100.51 eV. Part of that difference is the core's own, and alike in all of the element's crystals.", "The remaining notes are on the crystal's structure and ground state.", "The crystal lies 66 meV per atom above another structure of this formula, one from the Materials Project in space group P2_1/c too but with its atoms arranged differently."]}, "run_times": {"this_property": ["HSE06 single point (32 atoms, 8 k-points): 22 s on 16 vCPUs (AMD EPYC).", "r²SCAN DFPT permittivity and Born charges with their ground state (32 atoms, 24 k-points, further k-points of its own for the field's response): 29 s on 16 vCPUs (AMD EPYC).", "pydefect, image-charge correction: 1 s on 4 vCPUs (AMD EPYC).", "HSE06 ΔSCF core-level binding energy from a ground state and a spin-polarised core-hole run (64 atoms, 4 k-points): 37 min on 32 vCPUs (Intel Xeon).", "r²SCAN single point (32 atoms, 8 k-points): 13 s on 4 vCPUs (AMD EPYC).", "r²SCAN ΔSCF core-level binding energy from a ground state and a spin-polarised core-hole run (64 atoms, 4 k-points): 52 s on 16 vCPUs (AMD EPYC).", "Together these used 20 vCPU-hours."]}}